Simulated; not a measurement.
{"formula": "Ca2RhF8", "space_group": "C2/m", "property": "effective masses", "method": {"name": "r²SCAN without spin–orbit coupling or phonons, as the bare bands' conductivity masses, averaged over each edge's carriers at 300 K", "program": "The DFT code and BoltzTraP2 26.3.1", "known_error": "We have no test on magnets or on bands as narrow as its electrons' and holes', whose masses depend strongly on the functional, and whose real carriers often hop as small polarons."}, "notes": ["A carrier's mass is the harmonic mean over directions.", "The distance to the next band is the least at one k-point, among the states within 0.1 eV of the edge.", "The masses are averaged over magnetic domains.", "A density-of-states mass is that of one band with both spins which would hold as many carriers.", "The moments are held in their order, which a real crystal may have lost at 300 K. Another order, even of nearly the same energy, can halve or double a heavy mass.", "Coordinates of k are in the reciprocal axes of the conventional cell.", "The remaining notes are on the crystal's structure and ground state.", "r²SCAN can choose the wrong magnetic order, or give one to a crystal that really has none."], "caution": "Some of these results are doubtful; see the notes after them.", "structure": {"cell": {"a": 9.57, "b": 7.263, "c": 4.509, "beta": 109.64}, "sites": [["Ca", "4i", 0.3434, 0, 0.6417], ["Rh", "2a", 0, 0, 0], ["F", "4i", 0.1217, 0, 0.7508], ["F", "4i", 0.4092, 0, 0.1916], ["F", "8j", 0.1341, 0.1813, 0.2617]], "relaxed_in": "r²SCAN", "starting_structure": "a calculated one from the Alexandria database"}, "values": {"electron_mass_mₑ": 11, "electron_masses_by_direction_mₑ": {"at 5° from [10−1]": 8.8, "at 26° from the normal to the ab plane": 11, "along b": 15}, "electron_density_of_states_mass_mₑ": 7.4, "effective_density_of_conduction_states_at_300_K_per_cm3": 5e+20, "conduction_bottom_at": "zone-boundary point k = (0.5, 0.5, −0.5)", "distance_to_the_next_conduction_band_of_its_spin_eV": 2.14, "distance_to_the_conduction_bottom_of_the_other_spin_eV": 1.9, "hole_mass_mₑ": 20, "hole_masses_by_direction_mₑ": {"at 19° from [10−1]": 13, "at 22° from [101]": 26, "along b": 35}, "hole_density_of_states_mass_mₑ": 14, "effective_density_of_valence_states_at_300_K_per_cm3": 1.3e+21, "valence_top_at": "zone-boundary point k = (0.5, 0.5, 0)", "distance_to_the_next_valence_band_of_its_spin_eV": 0.3, "distance_to_the_valence_top_of_the_other_spin_eV": 0.28}, "ground_state": {"method": "r²SCAN", "program": "dft", "energy_above_hull_meV_per_atom": 0, "magnetic_order": "ferromagnetic", "kind_of_order_is_decided_in_this_method": false}, "notes_on_the_results": {"notes": ["The gap of these bands, 0.44 eV, is well under HSE06's, 2.23, so their edges may be other states than the real ones, or have other shapes.", "The remaining notes are on the crystal's structure and ground state.", "The magnetic order is undecided, since the lowest states are too close to rank with confidence.", "A distortion to a lower symmetry strains the crystal by up to 0.7% and shifts atoms by up to 0.04 Å, which is averaged out in the structure that is given.", "Without a U, the gap in r²SCAN of a compound with moments on an open d shell can be several times too narrow.", "The ground state leaves out spin–orbit coupling, which is strong on Rh, and can change or remove the moments, and with them the order and any gap."]}, "run_times": {"this_property": ["r²SCAN single point with band energies, 5 runs (11 atoms, 280 k-points, spin-polarised): from 17 s (bands at 1 k-point) to 35 s (bands at 320 k-points) on 16 vCPUs (AMD EPYC), summing to 2.2 min.", "BoltzTraP2, band interpolation and Boltzmann transport (11 atoms, 4 bands, 332 irreducible k-points): 5 s on 4 vCPUs (AMD EPYC).", "Together these used 36 vCPU-minutes."]}}